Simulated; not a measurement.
{"formula": "Mg3Au2In", "space_group": "Pmc2_1", "property": "Bader charges", "method": {"name": "r²SCAN, with Bader's analysis of the density", "program": "our DFT code", "known_error": "In our tests on over 100 crystals, our DFT code's and VASP's mean charges of an element differed by 0.01 e in the median, and by about 0.3 e at most, in perchlorates, where our DFT code's match a calculation with all the electrons."}, "notes": ["Sites are numbered by element in the order of the structure's list, and are given only where an element's atoms differ by 0.05 e or more.", "A Bader charge is not an oxidation state: in a salt it's usually smaller, and in an alloy it also counts how the atoms share the space.", "Our own script averages the atoms' charges, and gives any maximum of the density on a bond between two like atoms of a non-metal or metalloid to those atoms.", "Electrons between the atoms, as in an electride, count as an atom's unless the density has a maximum there.", "The values leave out spin–orbit coupling."], "structure": {"cell": {"a": 4.413, "b": 8.593, "c": 6.196}, "sites": [["Mg", "2a", 0, 0.0539, 0], ["Mg", "2a", 0, 0.304, 0.3819], ["Mg", "2b", 0.5, 0.1938, 0.709], ["Au", "2a", 0, 0.3688, 0.8103], ["Au", "2b", 0.5, 0.1169, 0.2805], ["In", "2b", 0.5, 0.4333, 0.1018]], "relaxed_in": "r²SCAN", "starting_structure": "a calculated one from the Alexandria database"}, "values": {"mean_charges_e": {"Mg": 1.55, "Au": -2.4, "In": 0.16}, "charges_of_unlike_sites_e": {"Au1": -2.05, "Au2": -2.75}, "mean_basin_volumes_Å3": {"Mg": 6.7, "Au": 37.4, "In": 22.6}}, "ground_state": {"method": "r²SCAN", "program": "our DFT code", "energy_above_hull_meV_per_atom": 32, "magnetic_order": "none"}, "run_times": {"this_property": ["Our DFT code, r²SCAN single point with Bader charges (12 atoms, 360 k-points): 2.0 min on 4 vCPUs (Intel Xeon)."]}}